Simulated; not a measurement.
{"formula": "MgMnTi(PO4)3", "space_group": "Cc", "property": "electronic permittivity and Born charges", "method": {"name": "HSE06 perturbation theory, with the ions held, on the structure from r²SCAN+U (U = 1.7 eV on Mn and 1.4 eV on Ti), in its magnetic order", "program": "dft", "known_error": "In our tests of HSE06 on 15 magnetic insulators, beside four in which it gave no value or didn't finish, the electronic permittivity was typically 6% from the measured one, and no crystal's mean error was much over 10%, except in two compounds of Eu, whose values were 20 and 51% too high."}, "notes": ["The indices and the reflectance, at normal incidence, hold well below the gap and above the vibrations, and the polarisability is by Clausius and Mossotti's relation. A single permittivity is a mean over directions, and the single index and the reflectance follow from the mean electronic permittivity. The principal indices are listed lowest first, and the birefringence is their spread.", "Tensors have x along a and y in the plane of a and b, and a Born tensor is that of the atom at its site's listed position, with a row for each direction of the field. An element's sites are numbered in the structure's order.", "The structure's stability wasn't tested in HSE06.", "The remaining notes are on the crystal's structure and ground state.", "In our tests on oxides, the gap in r²SCAN with a U missed measured ones by 0.5 eV on average, and was about as often too wide as too narrow.", "r²SCAN+U can choose the wrong magnetic order, or give one to a crystal that really has none.", "With a U, an order of the d orbitals can distort a crystal far more than it really does."], "caution": "Some of these results are doubtful; see the notes after them.", "structure": {"cell": {"a": 14.427, "b": 8.514, "c": 8.526, "beta": 124.41}, "sites": [["Mg", "4a", 0, 0.2475, 0], ["Mn", "4a", 0.1426, 0.2547, 0.8612], ["Ti", "4a", 0.3545, 0.2483, 0.6469], ["P", "4a", 0.0993, 0.399, 0.4526], ["P", "4a", 0.2462, 0.041, 0.2594], ["P", "4a", 0.3966, 0.3978, 0.0476], ["O", "4a", 0.0139, 0.3251, 0.2549], ["O", "4a", 0.083, 0.3487, 0.6028], ["O", "4a", 0.0831, 0.4201, 0.9356], ["O", "4a", 0.1525, 0.143, 0.1051], ["O", "4a", 0.1978, 0.0645, 0.8388], ["O", "4a", 0.2153, 0.3488, 0.4998], ["O", "4a", 0.2845, 0.3553, 0.0116], ["O", "4a", 0.3045, 0.0621, 0.6891], ["O", "4a", 0.3417, 0.1462, 0.4166], ["O", "4a", 0.4033, 0.3423, 0.8817], ["O", "4a", 0.4152, 0.4222, 0.5582], ["O", "4a", 0.4857, 0.3259, 0.2422]], "relaxed_in": "r²SCAN+U (U = 1.7 eV on Mn and 1.4 eV on Ti)", "starting_structure": "a calculated one from the Materials Project"}, "values": {"electronic_permittivity": 3.2, "refractive_index": 1.79, "principal_refractive_indices": [1.763, 1.8, 1.802], "birefringence": 0.039, "reflectance_below_the_gap": 0.08, "electronic_polarisability_Å3_per_formula_unit": 21.8, "electronic_permittivity_tensor": [[3.21, 0, 0.06], [0, 3.25, 0], [0.06, 0, 3.14]], "born_charges_e": [{"site": "Mg", "mean": 2.36, "tensor": [[2.75, 0.06, -0.25], [-0.14, 2.12, -0.19], [-0.2, 0.04, 2.2]]}, {"site": "Mn", "mean": 3.63, "tensor": [[3.78, -0.09, 0.19], [-0.27, 3.73, 0.01], [0.15, 0.29, 3.37]]}, {"site": "Ti", "mean": 5.45, "tensor": [[5.26, -0.05, 0.16], [-0.03, 5.54, 0.19], [0.11, -0.34, 5.56]]}, {"site": "P1", "mean": 4.18, "tensor": [[4.06, 0.66, 1.08], [-0.76, 4.41, 0.15], [0.74, -0.48, 4.07]]}, {"site": "P2", "mean": 4.29, "tensor": [[3.87, -0.35, -0.71], [-0.16, 4.86, 0.22], [0.35, 0.37, 4.14]]}, {"site": "P3", "mean": 4.34, "tensor": [[3.86, -0.83, 0.5], [0.04, 4.39, 0.23], [-0.2, 0.59, 4.76]]}, {"site": "O1", "mean": -2.15, "tensor": [[-2.35, -0.73, -1.13], [-0.33, -1.46, -0.71], [-0.75, -0.73, -2.62]]}, {"site": "O2", "mean": -1.71, "tensor": [[-1.53, -0.42, 0.51], [-0.16, -1.37, 0.5], [0.45, 0.53, -2.24]]}, {"site": "O3", "mean": -1.95, "tensor": [[-1.47, 0.58, 0.09], [0.15, -3.25, -0.17], [0.2, -0.57, -1.11]]}, {"site": "O4", "mean": -1.89, "tensor": [[-1.52, 0.17, -0.01], [0.34, -1.86, 0.94], [-0.33, 0.79, -2.28]]}, {"site": "O5", "mean": -1.92, "tensor": [[-2.0, 1.1, 0.51], [1.22, -2.57, -0.35], [0.34, -0.28, -1.18]]}, {"site": "O6", "mean": -2.18, "tensor": [[-3.14, 0.94, -1.2], [1.2, -1.61, 0.6], [-1.46, 0.8, -1.79]]}, {"site": "O7", "mean": -1.84, "tensor": [[-2.77, -0.61, -0.71], [-0.62, -1.32, -0.24], [-0.68, -0.38, -1.43]]}, {"site": "O8", "mean": -2.18, "tensor": [[-2.22, -1.51, 0.54], [-1.58, -3.09, 0.56], [0.55, 0.71, -1.23]]}, {"site": "O9", "mean": -2.15, "tensor": [[-1.59, 0.04, 0.29], [-0.2, -2.11, -1.39], [-0.07, -1.15, -2.74]]}, {"site": "O10", "mean": -2.18, "tensor": [[-1.45, 0.49, 0.85], [0.53, -1.58, -1.27], [1.08, -1.15, -3.5]]}, {"site": "O11", "mean": -2.14, "tensor": [[-1.67, -0.62, 0.22], [-0.3, -3.45, 0.36], [0.28, 0.69, -1.29]]}, {"site": "O12", "mean": -1.98, "tensor": [[-1.86, 0.69, -0.93], [0.34, -1.39, 0.6], [-0.56, 0.72, -2.68]]}]}, "ground_state": {"method": "r²SCAN+U", "program": "dft", "energy_above_hull_meV_per_atom": 24, "magnetic_order": "ferromagnetic"}, "notes_on_the_results": {"notes": ["Where the gap without exact exchange is narrow or closed, as it is here, HSE06's electronic permittivity can be far off.", "The remaining notes are on the crystal's structure and ground state.", "The crystal's relaxation began in space group R3c with 36 atoms in the primitive cell, and didn't keep that symmetry."]}, "run_times": {"this_property": ["HSE06 single point (36 atoms, 24 k-points, spin-polarised): 7.0 min on 16 vCPUs (AMD EPYC).", "HSE06 DFPT permittivity and Born charges with their ground state (36 atoms, 24 k-points, spin-polarised): 2.6 h on 16 vCPUs (AMD EPYC).", "Together these used 43 vCPU-hours."]}}